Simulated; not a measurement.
{"formula": "Ba2Mg3F10", "space_group": "C2/m", "property": "point defect", "of": {"defect": "F vacancy", "site": ["F", "4i", 0.2634, 0, 0.7195]}, "method": {"name": "r²SCAN supercell at one k-point, searched from several starting structures in PBEsol, corrected for its size, and set against HSE06's band edges", "program": "VASP 6.6.1, with our DFT code for the band edges and the permittivity, and pydefect 0.10.1 for the correction", "known_error": "Seven anion vacancies' levels were 0.6 eV from measured ones on average; formation energies were 0.5 eV off for Schottky and Frenkel pairs, nearly all in halides, and a like calculation of neutral oxygen vacancies was 0.8 eV off."}, "notes": ["Charges from +1 to −1 were calculated, in a supercell of 60 atoms whose images lie 9.7 Å apart. There, at one mean-value k-point, away from Γ, VASP relaxed seven defect structures with PBEsol, and then, with r²SCAN, the best at each charge that the defect held. A relaxation stops, often at its first step in the second functional, once it is predicted to gain under 4 meV more in the first or 8 meV in the second, and that gain is counted. One that runs out of steps may have up to 50 meV left. The size correction (after Kumagai and Oba) uses a static permittivity of 8.7 to 11.4 by axis. Of three sites it is on the one that is lowest at a charge of +1, by 0.26 and 1.05 eV in PBEsol. Its other charges were started only there, and on another site its levels may differ. Of the eight sites that F has, only three were calculated.", "The remaining notes are on the crystal's structure and ground state.", "The gap of a halide in r²SCAN is typically 25 to 35% too narrow, by our tests."], "caution": "Some of these results are doubtful; see the notes after them.", "values": {"host_band_gap_eV": 9.49, "stable_charges": [1, 0, -1], "transition_levels": [{"charges": "+1/0", "above_valence_band_eV": 7.29, "below_conduction_band_eV": 2.19}, {"charges": "0/-1", "above_valence_band_eV": 8.37, "below_conduction_band_eV": 1.11}], "formation_energy_with_fermi_level_at_valence_band_top_eV": {"+1": -6.18, "0": 1.11, "-1": 9.48}, "formation_energy_with_fermi_level_in_mid_gap_eV": -1.44, "growth_for_these_energies": {"favours_the_defect": "most", "chemical_potentials_from_elements_at_0_K_eV": {"F": -5.79}, "in_equilibrium_with": ["elemental Mg", "solid Ba₆Mg₇F₂₆ from the Materials Project"]}, "opposite_growth": {"chemical_potentials_from_elements_at_0_K_eV": {"F": -1.09}, "in_equilibrium_with": ["F₂ gas at 1000 K and 1 bar"], "adds_to_formation_energy_eV": 4.7}, "unpaired_electrons": {"+1": 0, "0": 1, "-1": 0}, "capture_of_a_carrier": {"charge_before": 0, "captures": "hole", "zero_phonon_line_eV": 7.29, "relaxation_energy_eV": 1.73, "mean_phonon_energy_meV": 40, "huang_rhys_factor": 43.5, "classical_barrier_to_nonradiative_capture_eV": 4.46, "emission_peak_if_radiative_eV": 5.56, "emission_width_at_300_K_eV": 0.77}}, "structure": {"cell": {"a": 18.487, "b": 5.931, "c": 7.783, "beta": 112}, "sites": [["Ba", "4i", 0.1143, 0, 0.7203], ["Ba", "4i", 0.2172, 0, 0.3154], ["Mg", "4g", 0, 0.2465, 0], ["Mg", "4i", 0.3227, 0, 0.984], ["Mg", "4i", 0.4262, 0, 0.5456], ["F", "4e", 0.25, 0.25, 0], ["F", "4h", 0, 0.2805, 0.5], ["F", "4i", 0.0168, 0, 0.1801], ["F", "4i", 0.2634, 0, 0.7195], ["F", "4i", 0.3664, 0, 0.2566], ["F", "4i", 0.4781, 0, 0.8179], ["F", "8j", 0.1107, 0.2473, 0.0263], ["F", "8j", 0.148, 0.262, 0.4736]], "relaxed_in": "r²SCAN", "starting_structure": "a calculated one from the Materials Project"}, "ground_state": {"method": "r²SCAN", "program": "our DFT code", "energy_above_hull_meV_per_atom": 0, "magnetic_order": "none"}, "notes_on_the_results": {"notes": ["Aligned by the mean electrostatic potential, HSE06's valence-band top lies 1.08 eV below r²SCAN's, and its conduction-band bottom 0.26 eV above r²SCAN's, whose gap is 8.15 eV with the supercell's settings. Unless it is said below, a deep level stays put while those edges move, so its depth changes by that edge's shift.", "At a charge of +1, its nearest Mg (at first 1.94 Å away) moves about 0.15 Å outwards. At a charge of 0, with one unpaired electron and 66% of the atoms' spin on one Mg and four Ba, its nearest Mg (at first 1.94 Å away) moves by under 0.05 Å on average. At a charge of −1, its nearest Mg (at first 1.94 Å away) moves about 0.15 Å inwards.", "At a charge of 0 the defect can capture a hole from the valence-band top, which frees 7.29 eV. The atoms then move, by 4.3 amu^½ Å in mass-weighted distance, and give 1.73 eV to phonons, so the emission peaks at 5.56 eV. Of that relaxation, 0.70 eV is the correction for the cell's size, mostly for the ions' polarisation beyond it. The motion and its forces are only those within the cell. By the forces that set off that motion, the phonons' mean energy is 40 meV, and so the Huang–Rhys factor is 44. That makes the band 0.62 eV wide at half its height in the cold, and 0.77 eV at 300 K. The two states' parabolas cross 4.5 eV up, which is the classical barrier to capture without light. Any error in HSE06's gap passes into these energies. Stiff modes rule the phonons' mean energy, so the Huang–Rhys factor is a lower bound. The hole is taken from its band's edge, though by this method it first traps itself in this crystal, by 1.97 eV, which would lower the zero-phonon line by as much. In our tests in GaN, this method's emission peaks were 0.15 to 0.9 eV too low.", "F₂ is taken as no richer than at 1000 K and 1 bar, and all else is at 0 K. With the Fermi level less than 6.18 eV above the valence-band top its energy is below zero, so it would form until it had pushed the Fermi level back.", "HSE06 often makes so wide a gap too narrow, by a few tenths of an eV or, in the widest, by over 2 eV, so levels may lie further from one edge or both than is given, and one just inside the true gap may be missed. The edges' error also passes into the formation energies of charged states, and of those with a shallow or localised carrier."]}, "run_times": {"this_property": ["Our DFT code, r²SCAN single point (30 atoms, 24 k-points): 8 s on 16 vCPUs (Intel Xeon).", "Our DFT code, HSE06 single point with band energies (30 atoms, 16 k-points, bands at 1 k-point): 2.1 min on 16 vCPUs (AMD EPYC).", "Our DFT code, r²SCAN single point with band energies (30 atoms, 48 k-points, bands at 4 k-points): 13 s on 16 vCPUs (AMD EPYC).", "Our DFT code, r²SCAN DFPT Γ-point phonons, permittivity and Born charges with their ground state (30 atoms, 24 k-points, further k-points of its own for the field's response): 5 s on one H100 GPU.", "pydefect, finite-size charge corrections, 8 runs: 2 to 3 s each on 4 vCPUs, summing to 19 s.", "Its runs, timed or not, include those on the perfect crystal, and any on an element, but not those behind its hull of competing phases."]}}